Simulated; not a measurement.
{"formula": "CoSi2", "space_group": "Fm-3m", "property": "relaxed structure and ground state", "method": {"name": "revPBE", "program": "dft", "in_general": "The crystal is relaxed with density functional theory in a plane-wave PAW code, using revPBE, a GGA functional, with spin. DFT starts from a learned potential's guess (PET-MAD or PET-OMat) where that lies near the starting structure, and from the starting structure too where the guess goes far. A few collinear magnetic orders are tried wherever a moment survives, and the relaxation keeps the starting symmetry unless such an order lowers it. All this is at 0 K, for perfectly ordered crystals, without zero-point energy, spin–orbit coupling, a Hubbard U or long-range dispersion forces."}, "structure": {"cell": {"a": 5.382}, "sites": [["Co", "4a", 0, 0, 0], ["Si", "8c", 0.25, 0.25, 0.25]], "relaxed_in": "revPBE", "starting_structure": "a measured one from the Crystallography Open Database", "before_relaxation": {"space_group": "Fm-3m", "cell": {"a": 5.365}, "sites": [["Co", "4a", 0, 0, 0], ["Si", "8c", 0.25, 0.25, 0.25]]}}, "values": {"volume_Å3_per_atom": 12.99, "density_g_per_cm3": 4.9, "formation_energy_eV_per_atom": -0.431, "band_gap_eV": 0.0, "magnetic_order": "none"}, "measured": ["Measured at an unlisted temperature: a = 5.365 Å (Comptes Rendus Hebdomadaires des Seances de l'Academie des Sciences 231, 626, 1950; COD 1008148). The relaxed volume is 0.9% larger."], "notes_on_the_results": {"notes": ["Relaxed CoSi₂: space group Fm-3m, 3 atoms in the primitive cell, 12.99 Å³ per atom, 4.90 g/cm³", "Neighbours: Co has 8 Si at 2.33 Å [cube]. Si has 4 Co at 2.33 Å and 6 Si at 2.69 Å. The shortest Co–Co distance is 3.81 Å.", "Formation energy: −0.431 eV per atom, from ferromagnetic hcp Co (space group P6_3/mmc) and Si (space group Fd-3m).", "Magnetism: no moments. No lower state came from starting with parallel spins.", "Band gap (revPBE): none, so it is a metal. The density of states at the Fermi level, averaged over about 0.1 eV, is 0.35 per eV per atom."]}, "run_times": {"this_calculation": ["revPBE single point, 4 runs (3 atoms): from 1 s (6×6×6 k-mesh, spin-polarised) to 2 s (9×9×9 k-mesh, spin-polarised, light settings) on 4 vCPUs (AMD EPYC), summing to 5 s.", "revPBE relaxation, 2 runs (3 atoms): 3 s (1,024 k-points, 5 steps) and 5 s (5,488 k-points, 4 steps) on 4 vCPUs (AMD EPYC).", "revPBE single point with band energies (3 atoms, 10×10×10 k-mesh, bands at 177 k-points): 1 s on 4 vCPUs (AMD EPYC).", "Together these used 56 vCPU-seconds."]}}